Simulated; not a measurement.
{"formula": "In4Te3", "space_group": "Pnnm", "property": "an insulator's quasiparticle gap, as photoemission measures it", "method": {"name": "a repeat of G₀W₀, starting from the crystal as relaxed in r²SCAN+rVV10", "program": "VASP 6.6.1", "settings": {"start": "r²SCAN"}, "as_run": ["VASP couldn't repeat G₀W₀ from r²SCAN. Its runs for the basis gave no result. GW on this cell needed more memory than we give it."], "the_first_calculation_in_general": "One step of many-body perturbation theory corrects a starting functional's band edges for screened exchange and correlation. Excitons, phonons and spin–orbit coupling, which usually lower absorption edges, are left out. Started from r²SCAN it averaged 0.1 eV above 24 simple solids' measured gaps, and started from HSE06 0.3, scattering by 0.2. From r²SCAN, shallow filled d levels left gaps too narrow, by 1.4 eV in CuCl and 0.5 in ZnO, probably partly because our basis is incomplete. Our DFT code calculates the quasiparticle levels. Our own scripts extrapolate them in plane waves and k-points, interpolate the corrections onto the crystal's denser bands, and for heavy atoms may estimate spin–orbit coupling from its effect in r²SCAN."}, "structure": {"cell": {"a": 12.838, "b": 15.713, "c": 4.454}, "sites": [["In", "4g", 0.0257, 0.1852, 0], ["In", "4g", 0.1063, 0.4292, 0], ["In", "4g", 0.1456, 0.0375, 0], ["In", "4g", 0.1554, 0.7145, 0], ["Te", "4g", 0.3525, 0.4241, 0], ["Te", "4g", 0.3598, 0.0961, 0], ["Te", "4g", 0.3628, 0.7758, 0]], "relaxed_in": "r²SCAN+rVV10", "starting_structure": "a measured one from the Crystallography Open Database"}, "values": {}, "notes_on_the_results": {"notes": ["VASP couldn't repeat G₀W₀ from r²SCAN. Its runs for the basis gave no result. GW on this cell needed more memory than we give it.", "On its main run's k-points VASP gives 0.51 eV and our DFT code 0.45. VASP's figure is set aside, since the two codes' PAW files differ in so small a basis."]}, "run_times": {"this_calculation": ["VASP, G₀W₀@r²SCAN quasiparticle energies with their ground state (28 atoms, 2 k-points, 2,340 bands, 100 eV screening cutoff): 1.7 h on 60 vCPUs (AMD EPYC).", "VASP, G₀W₀@r²SCAN quasiparticle energies with their ground state, out of memory (28 atoms, 2 k-points, 165 eV screening cutoff): 6.4 min on 60 vCPUs (Intel Xeon).", "Together these used 110 vCPU-hours."]}}